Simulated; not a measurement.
{"formula": "LaYO3", "space_group": "Pnma", "property": "core-level binding energy in X-ray photoemission", "of": {"line": "O 1s"}, "method": {"name": "HSE06 without the valence electrons' spin–orbit coupling, with a core electron taken out of one atom in a supercell of 40 atoms, and the valence electrons relaxed (ΔSCF)", "program": "dft", "known_error": "In our tests without moments, this calculation in HSE06 missed 25 measured lines of B to Ti by 0.45 eV on average, mostly on the low side."}, "notes": ["The hole leaves the supercell charged. The DFT code adds 0.57 eV for its periodic images, with the electrons' permittivity of 4.1 to 4.4 that it gives in r²SCAN.", "Counted from the valence band's top, an energy tells as much of that top as of the atom's charge, and a spectrum that is counted from the Fermi level would lie higher.", "The sites of O are numbered as the structure lists them, and a value without a site is the mean over its atoms.", "The energies are the calculation's own, with no measured line to set their scale. In the supercell, the DFT code's search for a lower state of the electrons was off. Satellites, vibrations and surfaces are left out.", "The remaining notes are on the crystal's structure and ground state.", "The gap in r²SCAN is typically 20 to 30% too narrow, by our tests."], "structure": {"cell": {"a": 6.089, "b": 8.526, "c": 5.885}, "sites": [["La", "4c", 0.0489, 0.25, 0.4844], ["Y", "4a", 0, 0, 0], ["O", "4c", 0.4405, 0.25, 0.6296], ["O", "8d", 0.1938, 0.569, 0.692]], "relaxed_in": "r²SCAN", "starting_structure": "a calculated one from the Materials Project"}, "values": {"binding_energy_from_the_valence_band_top_eV": 525.84, "binding_energy_from_the_valence_band_top_by_site_eV": {"O1": 525.83, "O2": 525.85}, "counted_from": "the valence band's top"}, "ground_state": {"method": "r²SCAN", "program": "dft", "energy_above_hull_meV_per_atom": 16, "magnetic_order": "none"}, "notes_on_the_results": {"notes": ["The same calculation in plain r²SCAN gives a mean of 527.25 eV. Part of that difference is the core's own, and alike in all of the element's crystals.", "The energies include +0.06 eV, by which a finer search of the k-points moves their zero in the ground state's own functional."]}, "run_times": {"this_property": ["HSE06 single point (20 atoms, 16 k-points): 44 s on 16 vCPUs (AMD EPYC).", "r²SCAN DFPT permittivity and Born charges with their ground state (20 atoms, 36 k-points, 144-point k-mesh for the field's response in a reduced basis): 5.5 min on 4 vCPUs (Intel Xeon 6975P-C).", "pydefect, image-charge correction: 2 s on 4 vCPUs (AMD EPYC).", "HSE06 ΔSCF core-level binding energy from a ground state and a spin-polarised core-hole run, 2 runs (40 atoms, 8 k-points): 9.5 to 13 min each on 16 vCPUs (AMD EPYC).", "r²SCAN single point (20 atoms, 16 k-points): 9 s on 4 vCPUs (AMD EPYC).", "r²SCAN ΔSCF core-level binding energy from a ground state and a spin-polarised core-hole run, 2 runs (40 atoms, 8 k-points): 19 to 23 s each on 16 vCPUs (AMD EPYC).", "Together these used 6.7 vCPU-hours."]}}